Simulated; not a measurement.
{"formula": "Nb2AuGa3", "space_group": "P6_3/mmc", "property": "Mössbauer parameters", "of": {"nucleus": "197Au"}, "method": {"name": "r²SCAN", "program": "dft", "known_error": "Those of linear gold(I) were 11 to 38% too small, and those of square-planar gold(III) up to 1.9 mm/s off, most of all where the measured one is near zero."}, "notes": ["Spin–orbit coupling is left out, which can move the gradients at and beside Au. In our tests it moved some heavy elements' by next to nothing, and Bi's in Bi₂Se₃ by over half.", "The line was fitted to shifts from −1.47 to +2.45 mm/s, so one outside that range may be further off."], "structure": {"cell": {"a": 5.189, "c": 8.18}, "sites": [["Nb", "4f", "1/3", "2/3", 0.0749], ["Au", "2a", 0, 0, 0], ["Ga", "6h", 0.8251, 0.6502, 0.25]], "relaxed_in": "r²SCAN", "starting_structure": "a calculated one from the Alexandria database"}, "values": {"sites": {"Au": {"isomer_shift_mm_per_s": null, "quadrupole_splitting_mm_per_s": 0.68, "Vzz_1e21_V_per_m2": 6.37, "asymmetry": 0, "Vzz_axis": "along c"}}}, "ground_state": {"method": "r²SCAN", "program": "dft", "energy_above_hull_meV_per_atom": 25, "magnetic_order": "none"}, "notes_on_the_results": {"notes": ["The parameters are for atoms at rest. Velocities are for the γ ray of 77.3 keV. The splitting has the sign of eQVzz, for the ground level's tabulated quadrupole moment Q of +547 mb (Stone, IAEA, INDC(NDS)-0833, 2021).", "At Au the isomer shift comes out as +2.77 mm/s.", "By Löwdin's projections in the DFT code, Au's d orbitals hold 9.50 electrons, and dxy + dx²−y² − (dxz + dyz)/2 − dz² is +0.02, with z along the axis of Vzz. These counts move charge from anions to cations, so they compare only between sites with like neighbours, and to about 0.03 electron. A positive imbalance makes Vzz more positive, but uneven p orbitals, which aren't counted, often outweigh it.", "The isomer shift is against a source in Pt, from the density at the nucleus by a straight line that is fitted to the measured shifts of 12 sites. It misses those by nearly a fifth of their range, so the shift isn't given as a value."]}, "run_times": {"this_property": ["r²SCAN single point with electric field gradients (12 atoms, 1,152 k-points): 32 s on 4 vCPUs (Intel Xeon).", "r²SCAN single point with electric field gradients on a coarser k-mesh as a check (12 atoms, 600 k-points): 32 s on 4 vCPUs (Intel Xeon).", "r²SCAN single point (12 atoms, 600 k-points): 32 s on 4 vCPUs (Intel Xeon).", "Together these used 6.4 vCPU-minutes."]}}